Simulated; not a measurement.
{"formula": "NbFe4Ir", "space_group": "F-43m", "property": "optical response and colour of a metal", "method": {"name": "r²SCAN", "program": "dft", "known_error": "In our tests on 21 metals, its reflectance near 633 nm missed the measured one by 4 percentage points in the median, but by 19 to 28 in copper, TiN and AuAl₂, and in an earlier test by 38 in VN."}, "notes": ["The spectrum is that of independent particles, without local fields or spin–orbit coupling. The free electrons' damping isn't calculated, but taken as 0.1 eV. The transitions between bands are smeared by 0.1 eV, and their lifetimes, which would smooth peaks and dips, are left out.", "A reflectance is a flat surface's at normal incidence, and the colour is that of its mirror reflection in daylight. They and ε are means over polarisations. The film is free-standing and has that mean ε, and the sunlight is AM1.5G. The sphere is far smaller than the wavelength, and a value for a range is a mean over photon energy. The dip is the lowest clear local minimum from 390 to 750 nm, and its place is only rough.", "These are the figures of the magnetic order that is given, and can change much with that order. The plasma energy and colour can be far off if the moments are false.", "The lowest plasmon is taken as the first energy at which ε₁ rises through zero with an ε₂ under 2, or under 5 if that zero is sharp. The strongest peak of energy loss can lie far higher. Over 8 eV ε₁ often grazes zero, so the plasmon can be many eV wide, and another zero could have counted. Its energy hasn't been tested against measurement.", "The remaining notes are on the crystal's structure and ground state.", "r²SCAN puts the magnetic metals Cr, Fe and Co too low in energy beside many of their compounds, so one that has been made can seem unstable, most of all where that element is among its competing phases.", "r²SCAN can give a metal moments that are too large, or that the real one lacks, and can choose the wrong order."], "structure": {"cell": {"a": 6.784}, "sites": [["Nb", "4a", 0, 0, 0], ["Fe", "16e", 0.6248, 0.6248, 0.6248], ["Ir", "4c", 0.25, 0.25, 0.25]], "relaxed_in": "r²SCAN", "starting_structure": "a calculated one from the Alexandria database"}, "values": {"unscreened_plasma_energy_of_free_electrons_eV": 2.87, "lowest_plasmon_eV": 17.46, "interband_onset_eV": null, "reflectance_percent": {"450 nm": 58, "550 nm": 60, "633 nm": 61, "650 nm": 60}, "permittivity_at_633_nm": {"ε1": 2.3, "ε2": 34}, "dip_in_reflectance": {"wavelength_nm": 400, "reflectance_percent": 50}, "interband_ε2": {"0.5 eV": 92, "0.75 eV": 70, "1 eV": 41, "1.25 eV": 30, "1.5 eV": 36, "2 eV": 33, "3 eV": 16, "5 eV": 11}, "colour_CIELAB": {"L*": 82, "a*": -2, "b*": 3, "C*": 3}, "sunlight_absorbed_by_an_opaque_piece_percent": 39, "daylight_through_a_10_nm_film_percent": 14, "absorption_of_a_small_sphere_in_water_um2_per_um3": {"400 to 700 nm": 11, "700 to 1350 nm": 3.7}, "mean_interband_ε2_from_800_to_2500_nm": 51}, "ground_state": {"method": "r²SCAN", "program": "dft", "energy_above_hull_meV_per_atom": 67, "magnetic_order": "ferrimagnetic"}, "notes_on_the_results": {"notes": ["The mean ε₁ first rises through zero at 0.38 eV, but with an ε₂ of 113 that is too damped to count as a plasmon. The lowest zero that is sharp, or has little loss, is the plasmon at 17.46 eV.", "The mean ε₂ of the transitions between bands is already over 1 at 0.3 eV, the lowest energy that is looked at, so no onset is given. A clear window, in which it stays under 1 just above the plasmon, is looked for only where the plasmon lies under 5 eV.", "The absorption of a small sphere of it in water has no strong, clear peak between 0.5 and 5 eV, but rises to 41 μm² per μm³ by 5 eV. The sphere's plasmon needs ε₁ near −3.5 and a small ε₂."]}, "run_times": {"this_property": ["r²SCAN single point with independent-particle optics (6 atoms, 11×11×11 k-mesh, 109 bands, k·p interpolation between the k-points, spin-polarised): 1.9 min on 4 vCPUs (AMD EPYC)."]}}